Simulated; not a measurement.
{"formula": "ZnMoO4", "space_group": "P-1", "property": "Seebeck coefficient against doping and temperature", "of": {"carriers": "holes"}, "method": {"name": "Boltzmann equation at a constant relaxation time, on HSE06's bands with spin–orbit coupling, as our own script fitted them to its levels and r²SCAN's", "program": "The DFT code and BoltzTraP2 26.3.1", "known_error": "In our only tests with gaps over 1 eV in r²SCAN, on three oxides and TiCoSb, whose gaps reach 2.2 eV, it fell short of all 14 measured coefficients, typically by a third. Our checks add no k-points between the lines that a note describes, so a value can occasionally be off by several times what they show, above all where many bands cross near an edge, as in a supercell."}, "notes": ["Each mass is that of one parabolic band with as many holes and the same conductivity or Seebeck coefficient.", "The values without an axis are for grains of all orientations side by side. In so low a symmetry the axes are the conductivity's principal ones, which are found anew at each doping and temperature.", "While one sign of carrier conducts, the coefficient depends on how the relaxation time changes with energy, and not on its length. The second set of values has scattering in proportion to the density of states, which in doped crystals missed measurements by more, nearly always falling short, and sometimes had the wrong sign.", "Doping only moves the Fermi level in the static crystal's bands, which is crude at 10²¹ per cm³. Phonon drag and polarons are left out, and whether the crystal can be so doped or so heated isn't calculated.", "The remaining notes are on the crystal's structure and ground state.", "In a wide-gap oxide of Ti, V, Nb, Ta, Mo or W, the gap in r²SCAN is typically 0 to 15% below the measured edge of absorption, by our tests."], "caution": "Some of these results are doubtful; see the notes after them.", "values": {"net_doping_per_cm3": [1e+18, 1e+19, 1e+20, 1e+21], "seebeck_coefficient_microvolt_per_K": {"300 K": [738, 540, 341, 142], "600 K": [794, 596, 398, 200], "900 K": [834, 636, 437, 240]}, "seebeck_coefficient_with_scattering_by_density_of_states_microvolt_per_K": {"300 K": [722, 524, 327, 141], "600 K": [788, 590, 391, 194], "900 K": [821, 622, 424, 226]}, "seebeck_coefficient_by_axis_microvolt_per_K": {"best conducting": {"300 K": [746, 548, 350, 153], "600 K": [801, 602, 404, 206], "900 K": [832, 633, 435, 236]}, "second": {"300 K": [740, 542, 343, 140], "600 K": [788, 589, 391, 192], "900 K": [830, 632, 433, 237]}, "third": {"300 K": [719, 521, 322, 121], "600 K": [789, 590, 392, 199], "900 K": [845, 647, 449, 256]}}, "conductivity_over_relaxation_time_1e18_per_ohm_m_s": {"300 K": [0.0022, 0.022, 0.22, 1.9], "600 K": [0.0014, 0.014, 0.14, 1.3], "900 K": [0.0011, 0.011, 0.11, 1.0]}, "conductivity_over_relaxation_time_by_axis_1e18_per_ohm_m_s": {"best conducting": {"300 K": [0.0031, 0.031, 0.3, 2.7], "600 K": [0.0021, 0.021, 0.21, 2.0], "900 K": [0.0016, 0.016, 0.16, 1.5]}, "second": {"300 K": [0.0021, 0.02, 0.2, 1.7], "600 K": [0.0013, 0.013, 0.13, 1.1], "900 K": [0.00095, 0.0095, 0.095, 0.88]}, "third": {"300 K": [0.0016, 0.016, 0.15, 1.2], "600 K": [0.0009, 0.0089, 0.088, 0.78], "900 K": [0.00069, 0.0069, 0.069, 0.64]}}, "fermi_level_below_the_valence_band_top_eV": {"300 K": [-0.18, -0.12, -0.06, 0.01], "600 K": [-0.4, -0.28, -0.16, -0.03], "900 K": [-0.63, -0.45, -0.28, -0.09]}, "conductivity_mass_in_electron_masses": {"300 K": [13, 13, 13, 15], "600 K": [20, 20, 20, 22], "900 K": [26, 26, 26, 28]}, "seebeck_mass_in_electron_masses": {"300 K": [6.7, 6.6, 6.6, 5.7], "600 K": [5.1, 5.1, 5.1, 4.8], "900 K": [4.7, 4.7, 4.6, 4.5]}, "highest_power_factor_over_relaxation_time_1e10_W_per_m_K2_s": {"300 K": 4.2, "600 K": 5.2, "900 K": 5.9}, "doping_at_that_power_factor_per_cm3": {"300 K": 5e+20, "600 K": 1e+21, "900 K": 1e+21}, "seebeck_coefficient_at_that_power_factor_microvolt_per_K": {"300 K": 195, "600 K": 200, "900 K": 240}, "gap_of_these_bands_eV": 5.09}, "structure": {"cell": {"a": 6.955, "b": 8.341, "c": 9.695, "alpha": 96.59, "beta": 107.03, "gamma": 101.72}, "sites": [["Zn", "2i", 0.0321, 0.1144, 0.2875], ["Zn", "2i", 0.2537, 0.6951, 0.91], ["Zn", "2i", 0.4661, 0.3054, 0.512], ["Mo", "2i", 0.0224, 0.2962, 0.625], ["Mo", "2i", 0.3003, 0.3969, 0.1602], ["Mo", "2i", 0.4944, 0.0111, 0.2434], ["O", "2i", 0.0221, 0.123, 0.7143], ["O", "2i", 0.0486, 0.268, 0.143], ["O", "2i", 0.1424, 0.272, 0.4837], ["O", "2i", 0.1519, 0.4805, 0.753], ["O", "2i", 0.235, 0.7011, 0.4613], ["O", "2i", 0.2545, 0.5618, 0.0725], ["O", "2i", 0.2642, 0.8668, 0.7625], ["O", "2i", 0.3398, 0.9048, 0.07], ["O", "2i", 0.3506, 0.1374, 0.3179], ["O", "2i", 0.441, 0.2892, 0.0768], ["O", "2i", 0.4466, 0.4776, 0.3501], ["O", "2i", 0.4498, 0.1345, 0.6462]], "relaxed_in": "r²SCAN", "starting_structure": "a measured one from the Crystallography Open Database"}, "ground_state": {"method": "r²SCAN", "program": "dft", "energy_above_hull_meV_per_atom": 0, "magnetic_order": "none"}, "notes_on_the_results": {"notes": ["The holes are so heavy that they may hop rather than move in bands, which the calculation assumes.", "The bands are r²SCAN's, corrected by a fit to HSE06's own levels at 37 k-points. Near the edges the fit misses a point that is left out of it by about 6 meV, on average.", "The bands have a gap of 5.09 eV.", "Within 0.3 eV of their top, the valence bands have maxima at a point near k = (−0.27, 0.44, 0.19) (2 valleys), at the zone-boundary point k = (0.5, −0.5, 0) (one valley, 0.08 eV lower), at the zone-boundary point k = (0, 0.5, 0) (one valley, 0.09 eV lower), at a point near k = (0.28, 0.38, −0.29) (2 valleys, 0.16 eV lower) and further off at other points. Here k is in the reciprocal axes of the conventional cell. Valleys with a barrier of under 15 meV between them count as one. Where two bands cross, the interpolation can make the crossing look like a valley.", "The sums count the calculated bands' states within 1.2 eV of the band edges, with BoltzTraP2's limit on the Fermi function's argument (fd._FD_XMAX) set to 60. For the second set, our script finds the mean squared velocity at each energy in bins of 0.005 meV, on up to eight randomly shifted k-meshes.", "BoltzTraP2 interpolated the bands from 297 k-points that symmetry leaves distinct, and misses further points near the edges by about 2 meV. The crystal's lattice planes lie up to 9.1 Å apart, so each k-point near a band edge was put on a line of 12 across the zone, at right angles to those planes. As a check, the sums were repeated with lines of half as many, and with a Fourier series that is smoother from one line to the next, each time with other random shifts. That changes the given tables of Seebeck coefficients and conductivities by 5% or less, with a coefficient's size taken as at least 86 μV/K and at most 500.", "The highest power factor is sought among the dopings of 10¹⁷ to 10²¹ per cm³ that give the coefficient the carriers' own sign, and leave the Fermi level within 0.5 eV of the gap. At 600 and 900 K it is still rising at one of those limits."]}, "run_times": {"this_property": ["r²SCAN+SOC single point with band energies, 10 runs (36 atoms, 24 k-points): from 35 s (bands at 7 k-points) to 7.7 min (bands at 47 k-points) on 16 vCPUs, summing to 29 min.", "Gaussian-process model of a hybrid's correction to the bands, 3 runs: 1 to 3 s each on 4 vCPUs (Intel Xeon), summing to 6 s.", "HSE06+SOC single point with band energies, 5 runs (36 atoms, 12 k-points, bands at 6 k-points, light settings): 3.8 to 4.6 min each on 32 vCPUs (AMD EPYC), summing to 21 min.", "BoltzTraP2, band interpolation and Boltzmann transport, 3 runs (36 atoms, 38 bands): from 28 s (150 irreducible k-points) to 34 s (297 irreducible k-points) on 4 vCPUs (AMD EPYC), summing to 94 s.", "BoltzTraP2, band interpolation and search for valleys (36 atoms, 38 bands, 72 irreducible k-points): 3 s on 4 vCPUs (AMD EPYC).", "Together these used 19 vCPU-hours."]}}